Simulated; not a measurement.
{"formula": "Sr3Ga4O9", "space_group": "P-1", "property": "Seebeck coefficient against doping and temperature", "of": {"carriers": "holes"}, "method": {"name": "Boltzmann equation at a constant relaxation time, on HSE06's bands with spin–orbit coupling, as our own script fitted them to its levels and r²SCAN's", "program": "The DFT code and BoltzTraP2 26.3.1", "known_error": "In our only tests with gaps over 1 eV in r²SCAN, on three oxides and TiCoSb, whose gaps reach 2.2 eV, it fell short of all 14 measured coefficients, typically by a third. Our checks add no k-points between the lines that a note describes, so a value can occasionally be off by several times what they show, above all where many bands cross near an edge, as in a supercell."}, "notes": ["Each mass is that of one parabolic band with as many holes and the same conductivity or Seebeck coefficient.", "The values without an axis are for grains of all orientations side by side. In so low a symmetry the axes are the conductivity's principal ones, which are found anew at each doping and temperature.", "While one sign of carrier conducts, the coefficient depends on how the relaxation time changes with energy, and not on its length. The second set of values has scattering in proportion to the density of states, which in doped crystals missed measurements by more, nearly always falling short, and sometimes had the wrong sign.", "Doping only moves the Fermi level in the static crystal's bands, which is crude at 10²¹ per cm³. Phonon drag and polarons are left out, and whether the crystal can be so doped or so heated isn't calculated.", "The remaining notes are on the crystal's structure and ground state.", "The gap in r²SCAN is typically 20 to 30% too narrow, by our tests."], "caution": "Some of these results are doubtful; see the notes after them.", "structure": {"cell": {"a": 6.752, "b": 8.037, "c": 9.721, "alpha": 85.1, "beta": 72.56, "gamma": 74.36}, "sites": [["Sr", "2i", 0.0587, 0.0521, 0.1889], ["Sr", "2i", 0.1855, 0.5684, 0.177], ["Sr", "2i", 0.3132, 0.2148, 0.4605], ["Ga", "2i", 0.2511, 0.7496, 0.4434], ["Ga", "2i", 0.3355, 0.5515, 0.7336], ["Ga", "2i", 0.3906, 0.1709, 0.8006], ["Ga", "2i", 0.4388, 0.8055, 0.919], ["O", "2i", 0.0195, 0.8168, 0.3761], ["O", "2i", 0.206, 0.3734, 0.7632], ["O", "2i", 0.2171, 0.7409, 0.6383], ["O", "2i", 0.2425, 0.0155, 0.8984], ["O", "2i", 0.292, 0.2423, 0.2027], ["O", "2i", 0.3016, 0.6359, 0.9123], ["O", "2i", 0.377, 0.5223, 0.371], ["O", "2i", 0.4104, 0.801, 0.1143], ["O", "2i", 0.4368, 0.8973, 0.3849]], "relaxed_in": "r²SCAN", "starting_structure": "a calculated one from the Materials Project"}, "values": {"net_doping_per_cm3": [1e+18, 1e+19, 1e+20, 1e+21], "seebeck_coefficient_microvolt_per_K": {"300 K": [729, 530, 331, 123], "600 K": [788, 589, 391, 196], "900 K": [836, 638, 440, 246]}, "seebeck_coefficient_with_scattering_by_density_of_states_microvolt_per_K": {"300 K": [753, 555, 357, 162], "600 K": [804, 606, 407, 208], "900 K": [829, 630, 432, 232]}, "seebeck_coefficient_by_axis_microvolt_per_K": {"best conducting": {"300 K": [722, 523, 324, 115], "600 K": [768, 570, 371, 174], "900 K": [810, 612, 414, 218]}, "second": {"300 K": [733, 535, 335, 126], "600 K": [832, 633, 436, 242], "900 K": [873, 674, 476, 279]}, "third": {"300 K": [750, 552, 353, 152], "600 K": [797, 599, 400, 204], "900 K": [856, 658, 460, 267]}}, "conductivity_over_relaxation_time_1e18_per_ohm_m_s": {"300 K": [0.0018, 0.018, 0.17, 1.4], "600 K": [0.0011, 0.011, 0.11, 1.0], "900 K": [0.0009, 0.009, 0.089, 0.84]}, "conductivity_over_relaxation_time_by_axis_1e18_per_ohm_m_s": {"best conducting": {"300 K": [0.0035, 0.035, 0.34, 2.7], "600 K": [0.002, 0.02, 0.2, 1.7], "900 K": [0.0014, 0.014, 0.14, 1.3]}, "second": {"300 K": [0.001, 0.01, 0.098, 0.82], "600 K": [0.00075, 0.0075, 0.075, 0.73], "900 K": [0.00073, 0.0073, 0.073, 0.72]}, "third": {"300 K": [0.00086, 0.0086, 0.085, 0.74], "600 K": [0.00064, 0.0064, 0.064, 0.57], "900 K": [0.00054, 0.0054, 0.054, 0.51]}}, "fermi_level_below_the_valence_band_top_eV": {"300 K": [-0.19, -0.13, -0.07, 0.0], "600 K": [-0.4, -0.28, -0.16, -0.03], "900 K": [-0.64, -0.46, -0.28, -0.09]}, "conductivity_mass_in_electron_masses": {"300 K": [16, 16, 16, 20], "600 K": [25, 25, 25, 28], "900 K": [31, 31, 32, 34]}, "seebeck_mass_in_electron_masses": {"300 K": [6.2, 6.2, 6.0, 4.7], "600 K": [4.9, 4.9, 4.9, 4.6], "900 K": [4.7, 4.7, 4.7, 4.7]}, "highest_power_factor_over_relaxation_time_1e10_W_per_m_K2_s": {"300 K": 2.8, "600 K": 3.9, "900 K": 5.1}, "doping_at_that_power_factor_per_cm3": {"300 K": 4e+20, "600 K": 1e+21, "900 K": 1e+21}, "seebeck_coefficient_at_that_power_factor_microvolt_per_K": {"300 K": 198, "600 K": 196, "900 K": 246}, "gap_of_these_bands_eV": 4.64}, "ground_state": {"method": "r²SCAN", "program": "dft", "energy_above_hull_meV_per_atom": 0, "magnetic_order": "none"}, "notes_on_the_results": {"notes": ["The holes are so heavy that they may hop rather than move in bands, which the calculation assumes.", "The bands are r²SCAN's, corrected by a fit to HSE06's own levels at 37 k-points. Near the edges the fit misses a point that is left out of it by about 2 meV, on average.", "The bands have a gap of 4.64 eV, against a gap of 3.55 eV in r²SCAN with spin–orbit coupling.", "Within 0.3 eV of their top, the valence bands have maxima at the zone-boundary point k = (0.5, 0.5, 0.5) (one valley), at the zone-boundary point k = (0.5, 0.5, 0) (one valley, 0.09 eV lower), at the zone-boundary point k = (0.5, 0.5, 0) (one valley, 0.18 eV lower), at the zone-boundary point k = (0.5, 0, 0.5) (one valley, 0.22 eV lower) and further off at other points. Here k is in the reciprocal axes of the conventional cell. Valleys with a barrier of under 15 meV between them count as one. Where two bands cross, the interpolation can make the crossing look like a valley.", "The sums count the calculated bands' states within 1.2 eV of the band edges, with BoltzTraP2's limit on the Fermi function's argument (fd._FD_XMAX) set to 60. For the second set, our script finds the mean squared velocity at each energy in bins of 0.005 meV, on up to eight randomly shifted k-meshes.", "BoltzTraP2 interpolated the bands from 542 k-points that symmetry leaves distinct, and misses further points near the edges by about 1 meV. The crystal's lattice planes lie up to 9.3 Å apart, so each k-point near a band edge was put on a line of 12 across the zone, at right angles to those planes. As a check, the sums were repeated with lines of half as many, and with a Fourier series that is smoother from one line to the next, each time with other random shifts. That changes the given tables of Seebeck coefficients and conductivities by 2% or less, with a coefficient's size taken as at least 86 μV/K and at most 500.", "The highest power factor is sought among the dopings of 10¹⁷ to 10²¹ per cm³ that give the coefficient the carriers' own sign, and leave the Fermi level within 0.5 eV of the gap. At 600 and 900 K it is still rising at one of those limits."]}, "run_times": {"this_property": ["r²SCAN+SOC single point with band energies, 13 runs (32 atoms, 24 k-points): from 30 s (bands at 7 k-points) to 3.9 min (bands at 55 k-points) on 16 vCPUs, summing to 27 min.", "Gaussian-process model of a hybrid's correction to the bands, 3 runs: 1 to 2 s each on 4 vCPUs (Intel Xeon), summing to 4 s.", "HSE06+SOC single point with band energies, 5 runs (32 atoms, 12 k-points, bands at 6 k-points, light settings): 2.6 to 3.7 min each on 32 vCPUs (AMD EPYC), summing to 16 min.", "BoltzTraP2, band interpolation and Boltzmann transport, 3 runs (32 atoms, 26 bands): from 29 s to 36 s (both of those: 542 irreducible k-points) on 4 vCPUs (AMD EPYC), summing to 97 s.", "BoltzTraP2, band interpolation and search for valleys (32 atoms, 26 bands, 161 irreducible k-points): 6 s on 4 vCPUs (AMD EPYC).", "Together these used 16 vCPU-hours."]}}